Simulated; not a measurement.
{"formula": "Ti6VMn2", "space_group": "C2/m", "property": "Bader charges", "method": {"name": "r²SCAN, with Bader's analysis of the density", "program": "our DFT code", "known_error": "In our tests on over 100 crystals, our DFT code's and VASP's mean charges of an element differed by 0.01 e in the median, and by about 0.3 e at most, in perchlorates, where our DFT code's match a calculation with all the electrons."}, "notes": ["Sites are numbered by element in the order of the structure's list, and are given only where an element's atoms differ by 0.05 e or more.", "A Bader charge is not an oxidation state: in a salt it's usually smaller, and in an alloy it also counts how the atoms share the space.", "Our own script averages the atoms' charges, and gives any maximum of the density on a bond between two like atoms of a non-metal or metalloid to those atoms.", "Electrons between the atoms, as in an electride, count as an atom's unless the density has a maximum there.", "The remaining notes are on the crystal's structure and ground state.", "r²SCAN can give a metal moments that are too large, or that the real one lacks, and can choose the wrong order."], "values": {"mean_charges_e": {"Ti": 0.44, "V": -0.06, "Mn": -1.29}, "charges_of_unlike_sites_e": {"Ti1": 0.41, "Ti2": 0.64, "Ti3": 0.27}, "mean_basin_volumes_Å3": {"Ti": 14.7, "V": 15.2, "Mn": 19.6}}, "structure": {"cell": {"a": 10.237, "b": 3.044, "c": 9.54, "beta": 106.38}, "sites": [["Ti", "4i", 0.0162, 0, 0.3479], ["Ti", "4i", 0.3368, 0, 0.1187], ["Ti", "4i", 0.3088, 0, 0.4083], ["V", "2a", 0, 0, 0], ["Mn", "4i", 0.3509, 0, 0.8062]], "relaxed_in": "r²SCAN", "starting_structure": "a calculated one from the Alexandria database"}, "ground_state": {"method": "r²SCAN", "program": "our DFT code", "energy_above_hull_meV_per_atom": 66, "magnetic_order": "antiferromagnetic"}, "run_times": {"this_property": ["Our DFT code, r²SCAN single point with Bader charges (18 atoms, 320 k-points, spin-polarised): 2.3 min on 16 vCPUs (AMD EPYC)."]}}